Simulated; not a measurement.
{"formula": "CrFeRh2", "space_group": "I-4m2", "property": "Bader charges", "method": {"name": "r²SCAN, with Bader's analysis of the density", "program": "our DFT code", "known_error": "In our tests on over 100 crystals, our DFT code's and VASP's mean charges of an element differed by 0.01 e in the median, and by about 0.3 e at most, in perchlorates, where our DFT code's match a calculation with all the electrons."}, "notes": ["A Bader charge is not an oxidation state: in a salt it's usually smaller, and in an alloy it also counts how the atoms share the space.", "Our own script averages the atoms' charges, and gives any maximum of the density on a bond between two like atoms of a non-metal or metalloid to those atoms.", "Electrons between the atoms, as in an electride, count as an atom's unless the density has a maximum there.", "The remaining notes are on the crystal's structure and ground state.", "r²SCAN puts the magnetic metals Cr, Fe and Co too low in energy beside many of their compounds, so one that has been made can seem unstable, most of all where that element is among its competing phases.", "r²SCAN can give a metal moments that are too large, or that the real one lacks, and can choose the wrong order."], "caution": "The crystal's structure or ground state is in some doubt; see the notes after the results.", "structure": {"cell": {"a": 3.742, "c": 7.697}, "sites": [["Cr", "2a", 0, 0, 0], ["Fe", "2c", 0, 0.5, 0.25], ["Rh", "2b", 0, 0, 0.5], ["Rh", "2d", 0, 0.5, 0.75]], "relaxed_in": "r²SCAN", "starting_structure": "a calculated one from the Alexandria database"}, "values": {"mean_charges_e": {"Cr": 0.87, "Fe": 0.44, "Rh": -0.65}, "mean_basin_volumes_Å3": {"Cr": 10.3, "Fe": 11.1, "Rh": 16.2}}, "ground_state": {"method": "r²SCAN", "program": "our DFT code", "energy_above_hull_meV_per_atom": 75, "magnetic_order": "ferrimagnetic"}, "notes_on_the_results": {"notes": ["The remaining notes are on the crystal's structure and ground state.", "Another structure of this formula, one from OQMD in space group I4/mmm, lies 60 meV per atom below the crystal."]}, "run_times": {"this_property": ["Our DFT code, r²SCAN single point with Bader charges (4 atoms, 3,888 k-points, spin-polarised): 2.2 min on 4 vCPUs (Intel Xeon)."]}}